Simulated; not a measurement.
{"formula": "Ba5Ge3", "space_group": "P4/ncc", "property": "relaxed structure and formation energy", "method": {"name": "r²SCAN", "program": "dft", "known_error": "On alloys and other crystals with few anions or none in our tests, it missed measured formation enthalpies by 0.05 eV per atom and volumes by 1.5% on average. Its competing phases and elements may have used one too. Put on one zero, their energies agreed within 0.13 meV per atom in nine of ten, but about one magnetic run in fifty ended in another state."}, "notes": ["The hull is built from a list of measured and predicted phases of these elements, in the same method. Most of those were relaxed by a learned potential and then loosely by DFT, which in a few left the potential's cell as it was.", "The states at the Fermi level are averaged over about 0.1 eV.", "A label such as Ba1 counts that element's sites, in the structure's order.", "The formation energy is relative to bcc Ba and diamond Ge."], "values": {"formation_energy_eV_per_atom": -0.645, "energy_above_hull_meV_per_atom": 14, "cohesive_energy_eV_per_atom": 3.37, "band_gap_eV": 0.0, "states_at_fermi_level_per_eV_per_atom": 0.17, "unenhanced_sommerfeld_coefficient_mJ_per_K2_per_mol_of_atoms": 0.41, "density_g_per_cm3": 4.91, "volume_Å3_per_atom": 38.21, "magnetic_order": "none", "dimensions_of_bonding": 3, "is_polar": false, "nearest_neighbours_Å": {"Ge–Ge": 2.61, "Ba–Ge": 3.38}, "neighbours": {"Ba1": "5 Ge (1 at 3.41 and 4 at 3.55 Å) and 8 Ba (4 at 3.74 and 4 at 4.15 Å)", "Ba2": "5 Ge at 3.38 to 3.77 Å and 5 Ba at 3.74 to 4.17 Å", "Ge1": "9 Ba (1 at 3.41, 4 at 3.54 and 4 at 3.77 Å)", "Ge2": "1 Ge at 2.61 Å and 8 Ba at 3.38 to 3.55 Å"}, "lowest_mixture_of_other_formulas": [{"formula": "Ba2Ge", "space_group": "Pnma", "share_of_atoms": 0.75, "formation_energy_eV_per_atom": -0.64, "structure_is_from": "the Materials Project"}, {"formula": "BaGe", "space_group": "Cmcm", "share_of_atoms": 0.25, "formation_energy_eV_per_atom": -0.719, "structure_is_from": "the Materials Project"}], "energy_above_that_mixture_meV_per_atom": 14}, "measured": ["Measured at 298 K: a = 8.519 Å and c = 16.554 Å (Nesper and Zürcher, Zeitschrift für Kristallographie - New Crystal Structures 214, 22, 1999; COD 8101452). The relaxed volume is 1.8% larger. In the measured cell, the relaxed fractional coordinates put every atom within 0.29 Å of its measured place.", "Measured: volume 37.54 Å³/atom (298 K, diffraction)."], "structure": {"origin_choice": 2, "cell": {"a": 8.597, "c": 16.545}, "sites": [["Ba", "4c", 0.25, 0.25, 0.2126], ["Ba", "16g", 0.0505, 0.5843, 0.1111], ["Ge", "4c", 0.25, 0.25, 0.0068], ["Ge", "8f", 0.1425, 0.8575, 0.25]], "relaxed_in": "r²SCAN", "before_relaxation": {"source": "a measured one from the Crystallography Open Database", "space_group": "P4/ncc", "origin_choice": 2, "cell": {"a": 8.519, "c": 16.554}, "sites": [["Ba", "4c", 0.25, 0.25, 0.2296], ["Ba", "16g", 0.0651, 0.5829, 0.1042], ["Ge", "4c", 0.25, 0.25, 0.0081], ["Ge", "8f", 0.1436, 0.8564, 0.25]]}}, "notes_on_the_results": {"notes": ["DFT reaches this structure both by itself and after a learned potential has taken the relaxation's first steps. No distortion of lower symmetry was looked for, except any that an order of spins or orbitals brings, so the crystal may be unstable against one.", "Another structure of this formula, one built by analogy in space group I4/mcm, lies 9 meV per atom above the crystal.", "The relaxed crystal is itself among the listed phases, one from the Materials Project, and the Materials Project or the COD lists a sample in its space group.", "No moments survive from a start with parallel spins."]}, "run_times": {"relaxation_and_ground_state": ["The learned potential PET-MAD, first guess at the structure, which DFT may not use (32 atoms): 13 s on 4 vCPUs (AMD EPYC).", "r²SCAN single point, 4 runs (32 atoms): from 48 s (36 k-points, spin-polarised, light settings) to 97 s (8 k-points, spin-polarised) on 4 vCPUs, summing to 4.1 min.", "r²SCAN relaxation, 2 runs (32 atoms, 5 steps): 64 s (36 k-points) and 98 s (18 k-points, spin-polarised) on 16 vCPUs.", "r²SCAN relaxation (32 atoms, 72 k-points, 2 steps): 4 s on one H100 GPU.", "r²SCAN single point with band energies (32 atoms, 72 k-points, bands at 43 k-points): 2.8 min on 4 vCPUs (Intel Xeon 6975P-C).", "Together these used 71 vCPU-minutes and 4 s of an H100."]}}